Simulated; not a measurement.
{"formula": "NiSb", "space_group": "P6_3/mmc", "property": "electron–phonon coupling and superconductivity", "method": {"name": "Harmonic phonons and their coupling to the electrons by linear response in r²SCAN, without spin–orbit coupling, and then the isotropic Eliashberg equations, with an assumed μ* of 0.13, the conventional value (arXiv:cond-mat/9604124), which we take at the phonons' root mean square energy", "program": "dft", "known_error": "In our tests on 39 superconductors it gave 0.3 to 5.5 times the measured transition temperature, and typically 1.3 times, on 20 its λ was typically 1.5 times the value inferred from experiment, and a few metals that hardly superconduct, or don't, got transitions of up to 12 K."}, "notes": ["The mesh of phonons stands for a supercell 12 Å wide. The electrons' smearing of 0.4 eV, with which the phonons were calculated, can hide a weak charge-density wave. For the sums over the Fermi surface, the phonons and their coupling were interpolated onto a much denser mesh.", "A transition temperature of zero means that none was found down to 0.1 K."], "caution": "Some of these results are doubtful; see the notes after them.", "structure": {"cell": {"a": 3.931, "c": 5.12}, "sites": [["Ni", "2a", 0, 0, 0], ["Sb", "2c", "1/3", "2/3", 0.25]], "relaxed_in": "r²SCAN", "starting_structure": "a measured one from the Crystallography Open Database"}, "values": {"electron_phonon_coupling_lambda": 0.28, "lambda_by_the_element_that_moves": {"Ni": 0.12, "Sb": 0.16}, "three_lowest_branches_share_of_lambda_percent": 42, "most_strongly_coupled_share_of_the_zone_that_gives_half_of_lambda_percent": 41, "superconducting_temperature_K": 0.0, "superconducting_temperature_at_other_mu_star_K": {"0.10": 0, "0.16": 0}, "superconducting_temperature_anisotropic_K": 0.0, "sommerfeld_coefficient_with_phonon_enhancement_mJ_per_K2_per_mol_of_formula_units": 2.4, "states_of_both_spins_at_fermi_level_per_eV_per_atom": 0.41, "plasma_energy_eV": 6.4, "root_mean_square_fermi_speed_1e6_m_per_s": 0.82, "coupling_weighted_logarithmic_mean_phonon_energy_meV": 14, "coupling_weighted_root_mean_square_phonon_energy_meV": 17, "lambda_times_mean_square_phonon_energy_meV2": 79, "phonon_energy_below_which_half_of_lambda_lies_meV": 15, "highest_phonon_energy_meV": 33}, "ground_state": {"method": "r²SCAN", "program": "dft", "energy_above_hull_meV_per_atom": 0, "magnetic_order": "none"}, "notes_on_the_results": {"notes": ["The density of states is averaged over much less than 0.1 eV, and a mean over that range differs from it.", "With an eighth of the points on the mesh for the Fermi surface, λ comes out 2% lower. The full mesh's density of states is within 3% of the converged one. The phonons' own mesh wasn't refined. The phonons were calculated directly at none of the wavevectors that would double the primitive cell, so an instability there could be missed."]}, "run_times": {"this_property": ["r²SCAN single point (4 atoms, 180 k-points): 4 s on 4 vCPUs (AMD EPYC).", "r²SCAN relaxation (4 atoms, 800 k-points, 3 steps): 7 s on 4 vCPUs (AMD EPYC).", "r²SCAN relaxation (4 atoms, 3,757 k-points, 3 steps): 8 s on 16 vCPUs (AMD EPYC).", "r²SCAN DFPT electron–phonon coupling with its ground state, Boltzmann resistivity and Eliashberg equations (4 atoms, 9×9×9 k-mesh, 3×3×3 q-mesh, 22×22×22 fine k- and q-mesh): 7.8 min on 16 vCPUs (AMD EPYC).", "Together these used 2.1 vCPU-hours."]}}